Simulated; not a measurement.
{"formula": "Sr4Zr3TiO12", "space_group": "P-1", "property": "point defect", "of": {"defect": "Sr vacancy", "site": ["Sr", "2i", 0.0022, 0.4805, 0.7416]}, "method": {"name": "DD-RSH-CAM supercell at one k-point, with the atoms held where r²SCAN left them after a search in PBEsol, and corrected for its size", "program": "VASP 6.6.1, with our DFT code for the band gap and the permittivities, and pydefect 0.10.1 for the correction"}, "notes": ["Only the nearest neighbours are listed, so longer bonds may be left out.", "The remaining notes are on the crystal's structure and ground state.", "In a wide-gap oxide of Ti, V, Nb, Ta, Mo or W, the gap in r²SCAN is typically 0 to 15% below the measured edge of absorption, by our tests."], "caution": "Some of these results are doubtful; see the notes after them.", "values": {"host_band_gap_eV": 5.54, "stable_charges": [2, 0, -2], "further_charges_may_be_stable": true, "transition_levels": [{"charges": "+2/0", "above_valence_band_eV": 1.33, "below_conduction_band_eV": 4.21}, {"charges": "0/-2", "above_valence_band_eV": 1.87, "below_conduction_band_eV": 3.67}]}, "structure": {"cell": {"a": 5.736, "b": 5.742, "c": 8.138, "alpha": 89.94, "beta": 89.97, "gamma": 89.94}, "sites": [["Sr", "2i", 0.0022, 0.4805, 0.7416], ["Sr", "2i", 0.4975, 0.9778, 0.7421], ["Zr", "1a", 0, 0, 0], ["Zr", "1b", 0, 0, 0.5], ["Zr", "1e", 0.5, 0.5, 0], ["Ti", "1h", 0.5, 0.5, 0.5], ["O", "2i", 0.0636, 0.9849, 0.2511], ["O", "2i", 0.2023, 0.7017, 0.9663], ["O", "2i", 0.2417, 0.7264, 0.5309], ["O", "2i", 0.2735, 0.241, 0.5287], ["O", "2i", 0.2985, 0.2022, 0.9694], ["O", "2i", 0.4424, 0.4916, 0.2592]], "relaxed_in": "r²SCAN", "starting_structure": "a calculated one from the Materials Project"}, "ground_state": {"method": "r²SCAN", "program": "our DFT code", "energy_above_hull_meV_per_atom": 14, "magnetic_order": "none"}, "notes_on_the_results": {"notes": ["Charges from +2 to −2 were calculated, in a supercell of 80 atoms whose images lie 11.5 Å apart. There, at one mean-value k-point, away from Γ, VASP relaxed 53 defect structures with PBEsol, and then, with r²SCAN, the best at each charge that the defect held. A relaxation stops, often at its first step in the second functional, once it is predicted to gain under 4 meV more in the first or 8 meV in the second, and that gain is counted. One that runs out of steps may have up to 50 meV left. The size correction (after Kumagai and Oba) uses a static permittivity of 65 to over 200 by axis. Of two sites it is on the one that is lowest at a charge of −2, by 0.05 eV in PBEsol. Its other charges were started only there, and on another site its levels may differ.", "VASP then ran DD-RSH-CAM on five of the defect's structures and on the perfect cell, with the atoms held. Those are the states that were stable in r²SCAN or might become so, and the hybrid hasn't tested any other charge. The valence-band top is the perfect cell's highest level, moved by r²SCAN's step from its k-point to the true top, and the gap of 5.5 eV is DD-RSH-CAM's by our DFT code. DD-RSH-CAM's share of exact exchange falls from 100% at short range to 22% at long range, which is the inverse of the crystal's electronic permittivity, and is half way between at 0.3 Å. Where a band edge is made of d levels whose shell isn't full, DD-RSH-CAM's gap can be far too wide: by 1 to 3 eV in the monoxides from MnO to NiO (Liu et al., 2020, J. Phys.: Condens. Matter 32, 015502). In our tests it is 0.7 eV too wide in TiO₂, whose shell is empty, and in LiCoO₂, whose cobalt has no moment, it is 6.5 eV where HSE06 gives 4.2.", "As the Fermi level rises through the gap, the defect's charge goes from +2 to 0, then −2. (+2/0) lies 1.33 eV above the valence-band top and 4.21 eV below the conduction-band bottom. It takes more than one electron at once (negative U), and there the charge +1 lies 0.16 eV higher. (0/−2) lies 1.87 eV above the valence-band top and 3.67 eV below the conduction-band bottom. It takes more than one electron at once (negative U), and there the charge −1 lies 0.18 eV higher.", "Counting from the valence-band top, the study from r²SCAN's energies, in HSE06's gap of 4.2 eV, has (+2/0) at 0.51 eV; (0/−2) at 0.93 eV. That puts (+2/0) 3.72 eV and (0/−2) 3.31 eV below HSE06's conduction-band bottom.", "At a charge of −2, its 8 nearest O (at first 2.51 to 2.98 Å away) move about 0.15 Å outwards. At a charge of 0, one O atom nearby moves 2.2 Å, and then has 1 O at 1.50 Å. At a charge of +2, one O atom nearby moves 2.2 Å, and then has 1 O at 1.50 Å, and 4 atoms have between them formed 2 O–O bonds of 1.51 Å.", "At a charge of +1, DD-RSH-CAM leaves a force of 2.2 eV/Å, net of any in the perfect cell, on an atom of a localised state that misses being stable by 0.16 eV, so that state might gain up to some tenths of an eV by relaxing.", "At a charge of 0 at least one starting structure didn't settle, or rearranged the whole cell, and is left out. At a charge of 0 or above, the vacancy's holes can bond the anions around it in many ways. So further starting structures brought those anions together, or moved one towards the empty site. The most promising new structures, if any, were also relaxed in r²SCAN, and count where it finds them clearly lower. A still lower one isn't ruled out.", "The study in r²SCAN has these doubts, which the hybrid hasn't tested. With the Fermi level at the valence-band top, Zr on Sr's site and a distant vacancy of Zr together cost 4.0 eV less, so there this vacancy may turn into such a pair.", "In the study in r²SCAN, the last hole at a charge of +2 is bound hardly more deeply, if at all, than one that traps itself in the perfect crystal, which gains 0.68 eV with its self-interaction avoided. So it may belong or pass to the host, and that charge may not be stable."], "on_the_method": {"known_error": "This sort of defect wasn't checked systematically, but donors' levels deeper than 0.1 eV were 0.4 eV from measured ones on average, and anion vacancies' 0.2 eV."}}, "run_times": {"this_property": ["Our DFT code, r²SCAN DFPT permittivity and Born charges with their ground state (20 atoms, 36 k-points, further k-points of its own for the field's response): 29 s on 16 vCPUs (AMD EPYC).", "Our DFT code, RPA@r²SCAN dielectric matrix at one q-point with its ground state (20 atoms, 2 k-points, 1,118 empty bands, 150 eV screening cutoff): 31 s on 16 vCPUs (Intel Xeon).", "Our DFT code, DD-RSH-CAM single point (20 atoms, 24 k-points): 49 s on 16 vCPUs (Intel Xeon).", "Our DFT code, r²SCAN single point (20 atoms, 36 k-points): 22 s on 4 vCPUs (Intel Xeon Platinum 8488C).", "Our DFT code, HSE06 single point (20 atoms, 24 k-points): 62 s on 16 vCPUs (AMD EPYC).", "Our DFT code, r²SCAN single point with band energies (20 atoms, 64 k-points, bands at 4 k-points): 23 s on 4 vCPUs (Intel Xeon Platinum 8488C).", "Our DFT code, r²SCAN DFPT Γ-point phonons, permittivity and Born charges with their ground state (20 atoms, 36 k-points, further k-points of its own for the field's response): 3.0 min on 4 vCPUs (Intel Xeon 6975P-C).", "Our DFT code, r²SCAN DFPT Γ-point phonons with their ground state (20 atoms, 150 k-points): 2.1 min on 16 vCPUs (AMD EPYC).", "pydefect, finite-size charge corrections, 47 runs: 2 to 6 s each on 4 vCPUs, summing to 2.0 min.", "Its runs, timed or not, include those on the perfect crystal, and the semilocal search for the defect's structures."]}}